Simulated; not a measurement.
{"formula": "BaSn(BO3)2", "space_group": "R-3", "property": "band gap", "method": {"name": "HSE06, without phonons or spin–orbit coupling, but for the values that name the coupling", "program": "dft"}, "notes": ["The change that spin–orbit coupling makes to the gap is from HSE06 made self-consistent with it.", "Coordinates of k are in the reciprocal axes of the conventional cell."], "structure": {"cell": {"a": 5.039, "c": 17.624}, "sites": [["Ba", "3a", 0, 0, 0], ["Sn", "3b", 0, 0, 0.5], ["B", "6c", 0, 0, 0.2315], ["O", "18f", 0.0335, 0.4337, 0.9021]], "relaxed_in": "r²SCAN", "starting_structure": "a calculated one, made by putting other elements into a structure from the Materials Project or the Crystallography Open Database and relaxing it with the learned potential PET-OMat"}, "values": {"band_gap_eV": 5.72, "gap_type": "indirect", "valence_top_at": "zone-boundary point k = (0.5, 0, 0.5)", "conduction_bottom_at": "Γ", "least_direct_gap_eV": 6.0, "least_direct_gap_at": "Γ", "band_gap_with_spin_orbit_eV": 5.72, "least_direct_gap_with_spin_orbit_eV": 6.0}, "ground_state": {"method": "r²SCAN", "program": "dft", "energy_above_hull_meV_per_atom": 0, "band_gap_eV": 4.57, "band_gap_with_spin_orbit_eV": 4.58, "magnetic_order": "none"}, "notes_on_the_results": {"on_the_method": {"known_error": "In our tests on crystals other than halides to which it gave 4 to 6 eV, HSE06 missed 14 measured band gaps by 0.4 eV on average, nearly always too narrow, and 28 edges of absorption by as much, either way."}}, "run_times": {"this_property": ["HSE06 single point with band energies (10 atoms, 50 k-points, bands at 2 k-points): 10 s on 16 vCPUs (AMD EPYC).", "HSE06 single point (10 atoms, 32 k-points): 4 s on 16 vCPUs (AMD EPYC).", "HSE06+SOC single point (10 atoms, 32 k-points): 35 s on 16 vCPUs (AMD EPYC).", "Together these used 13 vCPU-minutes."]}}